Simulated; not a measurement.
{"film": "amorphous Ga–Zn oxide (Ga:Zn = 1:1)", "defect": "an added H₂ molecule", "series": "H₂ molecules in amorphous Ga–Zn oxide (Ga:Zn = 1:1), from site to site", "method": "Plane-wave PAW DFT in our DFT code, at the one k-point (¼, ¼, ¼) and at the film's own fixed lattice. r²SCAN found the structures, with the middle of a smooth cutoff at 330 eV in the searches and then at 540 eV. HSE06, DD-PBE0 and HISS are single points at those structures, at 510 eV. DD-PBE0 has 1/ε∞ = 0.306 of exact exchange, by the film's calculated ε∞, and HISS is a double range-separated hybrid. An even number of electrons was relaxed without spin, and then tested for a lower magnetic state in r²SCAN, but in the hybrids only at saddles with a narrow gap. \"HSE06, relaxed\" is no single point, but has each structure converged again in HSE06. At each charge DFT relaxed starting structures about the site, and for a full shell that stayed there a learned potential proposed more. The lowest form at the site was taken, which needn't be the lowest in the cell. Where hops were searched, it then settled, step by step, into any lower minimum that it reaches with its electrons kept, either over less than 0.2 eV or, if that minimum is no hop away, by a way no higher than its lowest hop. Values are for the settled form unless they say otherwise. Only intact H₂ was searched, and a split pair may lie lower. Its turning is treated as a harmonic vibration, which is crude in a wide void. A formation energy has the Fermi level at the conduction edge, counts O from ½O₂ and H from ½H₂ at rest, and has Kumagai and Oba's correction for a charge's images. A level (q/q′) is the Fermi level at which those charges tie. Levels are counted from the same method's conduction edge in the perfect cell, with its atoms at rest, so a negative one is in the gap and a positive one in the band. That edge is at Γ, from a 2×2×2 mesh. Electrons that spread over more than a quarter of the atoms are the band's, and give no value. Atoms' shares and charges, lengths and harmonic wavenumbers are r²SCAN's. A free energy adds the ideal gas and three modes for each atom that comes or goes, and no other change in the film's vibrations or edges. To see whether the glass itself had relaxed, each full shell's form was undone, with any missing O put back in the best of up to 25 holes. A form one hop away wasn't, and may include such a gain. It's the end of one of the lowest few hops, and others may end lower. In, Ga and Zn count as bonded to O within 2.65, 2.35 and 2.5 Å, and to H within 2.45, 2.2 and 2.25. A bond to O is broken or made if it passes that by 0.15 Å on both sides. Coordinates are in Å from the O, the vacant site, the H or the middle of two H.", "film's_making": "The film is modelled by 8 cubic, periodic and stoichiometric cells of 162 atoms, with no surface and no hydrogen of their own. A learned potential cooled each from a melt, at 10 K/ps from 1,900 to 700 K, at no pressure. r²SCAN relaxed the cells to zero pressure, though a cube keeps a shear stress of about 1 GPa, and aged them: it put a vacancy (neutral, and +2) or a proton at each O, or a hydride beside each metal atom, relaxed, undid that and relaxed again, and kept any form that was over 0.04 eV lower with no O–O or metal–metal bond. A wider search can still find lower ones. A sputtered or ALD film isn't made so, and its structure may differ.", "known_errors": "At 34 sites r²SCAN's search was repeated with twice the effort and another seed. Of their 60 forms, 49 kept their energy within 0.05 eV. Seven came out lower, by up to 0.4 eV (about 30% of r²SCAN's gap), and four higher, by up to 0.75. Forms in five compositions were relaxed again in cells eight times as large, in r²SCAN at the lower cutoff and with no new search. Some bare vacancies then gave their electrons to the band, and fell by 0.4 to 1.5 eV (30% of r²SCAN's gap or more), so the small cell can hold forms that a film wouldn't. They were all three neutral ones whose filled level lay within 0.3 eV of the conduction edge, three of 13 from there to 0.7, and seven of nine at +1 within 0.6, but none of 13 deeper forms. With electrons kept at the defect, 39 levels moved by 0.05 eV (root mean square; 4% of that gap), and 81 formation energies by 0.06, but 20 others, in which more than five atoms move over 0.5 Å, by 0.18 (15%). At the same structures, 16 r²SCAN levels differed in VASP by 0.04 eV, and 40 formation energies by 0.07 (root mean squares; 3 and 5% of the gap). From each method's conduction edge, 29 levels lay on average 0.57 eV higher in r²SCAN than in the RPA with G₀W₀'s edge, and 0.40 higher in HSE06 (19 and 14% of G₀W₀'s gap). DD-PBE0's and HISS's differed from the RPA's by 2 and 5% of it (root mean squares), though their gaps are 17% wider.", "lab_check": "We found no measured energy of H₂ in such a film, so that is unchecked. In crystalline ZnO, r²SCAN's harmonic H–H stretch was 1.4% under the one that measured lines imply.", "cell": {"atoms": "Ga36 Zn36 O90", "side_Å": 12.61, "film's_density_g/cm³": 5.17}, "site": "cell 1, site 121, an O that was chosen beside its cell's widest void", "cell's_gap_eV": {"r²SCAN": 1.7, "HSE06": 2.92, "DD-PBE0": 4.19, "HISS": 3.87, "HSE06, relaxed": 2.95}, "charges": [{"charge": "0", "starting_structures": "33, of which 10 went to another place or bonding", "hydrogen_is": "H₂", "hydrogen": [{"nearest_O_Å": 2.305, "other_H_Å": 0.746, "Bader_charge_e": 0.02}, {"nearest_O_Å": 2.25, "other_H_Å": 0.746, "Bader_charge_e": -0.03}], "from_the_chosen_site_Å": 2.59, "film's_change": {"furthest_move": "O by 0.15 Å"}, "atoms_within_3.5_Å_xyz": "H 0.05 0.37 0.06; H -0.05 -0.37 -0.06; O -0.36 -2.36 0.93; Zn -2.46 -0.62 -0.57; O 0.03 2.56 -0.63; O 2.32 -0.29 1.36; O -1.79 0.64 -1.93; Zn -1.17 -1.18 2.19; Zn 1.48 -1.97 1.38; Zn -0.19 -0.09 -2.82; O 2.38 0.67 -1.37; O -2.58 0.20 1.22; O 0.40 -1.83 -2.40; O -0.01 -0.11 3.14; Ga 1.49 2.25 -1.73; Zn -2.10 2.09 1.42; Ga -1.51 2.42 -1.71; Zn 2.17 -1.87 -1.74; Ga 3.45 0.34 0.16", "H's_wavenumbers_cm⁻¹": [4313, 568, 493, 459, 348, 266], "formation_energy_eV": {"r²SCAN": 0.19, "HSE06": 0.3, "DD-PBE0": 0.27, "HISS": 0.21, "HSE06, relaxed": 0.3}, "to_add_for_a_free_energy_eV": {"for its H, against 0.05 bar of H₂": {"100 °C": 0.6, "250 °C": 0.81, "400 °C": 1.01}}}], "note_on_the_runs": "A run of rough relaxations has up to four, with the time of all and the steps of the longest.", "run_times": ["rough r²SCAN relaxations of a search, in our DFT code, 11 runs (162 to 164 atoms): 52 to 1,173 s each on 4 vCPUs (AMD EPYC, Intel Xeon).", "relaxations with a learned potential, and not DFT (164 atoms): 7 s on one shared H100.", "r²SCAN relaxation and single point, in our DFT code, 2 runs (162 to 164 atoms): 249 to 460 s each on 8 vCPUs (Intel Xeon).", "single points in HSE06, DD-PBE0, HISS, with the search for lower states, in our DFT code, 2 runs (162 to 164 atoms): 41 to 53 s each on one H100.", "HSE06 relaxation and single point, in our DFT code, 2 runs (162 to 164 atoms): 27 to 31 s each on one H100.", "r²SCAN force constants by finite differences, in our DFT code (164 atoms): 226 s on 8 vCPUs (AMD EPYC).", "the molecule H₂ in each method, in our DFT code (2 atoms): 50 s on one H200.", "single points in r²SCAN, HSE06, DD-PBE0, HISS, with the search for lower states, in our DFT code (162 atoms): 133 s on one H100.", "single points in HSE06, with the search for lower states, in our DFT code (162 atoms): 36 s on one H100."]}